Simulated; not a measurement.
{"formula": "ScFePt2", "space_group": "P4/mmm", "property": "magnetic ground state among collinear orders", "method": {"name": "r²SCAN", "program": "dft", "known_error": "On metals of V to Ni other than oxides and halides in our tests, it told rightly whether a magnet has a net moment or is an antiferromagnet in 82 of 96, made strong magnets' net moments 14% too large on average, and gave moments to 13 of 22 that have no magnetic order. Its competing phases and elements may have used any of our builds. Put on one zero, their energies agreed within 0.13 meV per atom in nine of ten, but about one magnetic run in fifty ended in another state."}, "notes": ["The moments are spins alone, and a site's is that within a sphere whose radius is about 0.4 of its atom's shortest bond.", "The values with spin–orbit coupling rest on a further run, with no atom moved and the spins started along c. All the others leave it out.", "r²SCAN puts the magnetic metals Cr, Fe and Co too low in energy beside many of their compounds, so one that has been made can seem unstable, most of all where that element is among its competing phases.", "Plain r²SCAN's moments in the antiferromagnetic metals that we tested were about right where the measured ones are large, but 1 to 2 μB too high where those are about 2 μB or less. Plain r²SCAN also gives moments, small or large, to many metals that have no magnetic order."], "caution": "Some of these results are doubtful; see the notes after them.", "values": {"magnetic_order": "antiferromagnetic", "kind_of_order_is_decided_in_this_method": true, "net_moment_μB_per_formula_unit": 0.0, "site_moments_μB": {"Fe": [3.05, -3.05]}, "with_spin_orbit": {"sizes_of_spin_moments_μB": {"Fe": 3.05}}, "without_it_on_the_same_k_points": {"sizes_of_spin_moments_μB": {"Fe": 3.05}}, "list_of_orders": [{"order": "the ground state's order (spins opposed in none of the Fe–Fe pairs at 3.80 Å and all at 4.02 Å)", "energy_meV_per_magnetic_atom": -14.1}, {"order": "parallel spins", "energy_meV_per_magnetic_atom": 0}, {"order": "spins opposed in all of the Fe–Fe pairs at 3.80 Å and none at 4.02 Å", "energy_meV_per_magnetic_atom": 33}, {"order": "spins opposed in none of the Fe–Fe pairs at 3.80 Å and half at 4.02 Å", "energy_meV_per_magnetic_atom": 59}]}, "structure": {"cell": {"a": 4.051, "c": 3.746}, "sites": [["Sc", "1a", 0, 0, 0], ["Fe", "1c", 0.5, 0.5, 0], ["Pt", "2e", 0, 0.5, 0.5]], "relaxed_in": "r²SCAN", "starting_structure": "a calculated one from the Alexandria database"}, "ground_state": {"method": "r²SCAN", "program": "dft", "energy_above_hull_meV_per_atom": 69}, "notes_on_the_results": {"notes": ["By their coarse meshes of k-points, the list's energies can be several meV off.", "Spins are parallel out to 3.75 Å, and opposed in all of the Fe–Fe pairs at 4.05 Å and in all at 5.52 Å. The spins form alternating (110) layers, 2.9 Å apart.", "This is the lowest state found from seven collinear starts. The list's distances and energies, per Fe, are from rougher runs with fewer k-points, on the structure relaxed from parallel spins. With the two compared states relaxed and with the full k-points, this state lies 28 meV per Fe below parallel spins. The list leaves out further states, from +137 up."]}}